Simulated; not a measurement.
{"formula": "Sr3Y3ScS8", "space_group": "R-3m", "property": "plasma frequency and Fermi velocity", "method": {"name": "r²SCAN", "program": "The DFT code and BoltzTraP2 26.3.1", "known_error": "In our tests on 28 metals, its plasma frequencies missed the measured ones by 13% in the median and were mostly too high, most of all in the magnets Fe and FeSn, at 1.7 and 2.6 times the measured."}, "notes": ["BoltzTraP2 interpolated the bands from 189 irreducible k-points. The sums over the Fermi surface are at 300 K, without spin–orbit coupling. The plasma frequency is Drude's, unscreened. All electrons are taken to have one mean free path λ, which isn't calculated. Correlations that make electrons heavier are left out."], "values": {"plasma_frequency_eV": 3.15, "rms_fermi_velocity_1e5_m_per_s": 5.92, "resistivity_times_mean_free_path_1e-16_ohm_m2": 29.7, "lowest_plasma_frequency_eV": 2.96, "highest_plasma_frequency_eV": 3.24, "resistivity_times_mean_free_path_along_best_axis_1e-16_ohm_m2": 28.9, "resistivity_times_mean_free_path_along_worst_axis_1e-16_ohm_m2": 31.4}, "structure": {"cell": {"a": 7.925, "c": 20.483}, "sites": [["Sr", "9d", 0.5, 0, 0.5], ["Y", "9e", 0.5, 0, 0], ["Sc", "3a", 0, 0, 0], ["S", "6c", 0, 0, 0.2567], ["S", "18h", 0.1606, 0.8394, 0.0726]], "relaxed_in": "r²SCAN", "starting_structure": "a calculated one from the Alexandria database"}, "ground_state": {"method": "r²SCAN", "program": "dft", "energy_above_hull_meV_per_atom": 34, "magnetic_order": "none"}, "notes_on_the_results": {"notes": ["The plasma frequency is 3.24 eV in the ab plane and 2.96 along c, with a root mean square of 3.15. On their own k-mesh, these sums have 0.27 states per eV and atom at the Fermi level.", "The resistivity times λ is 28.9 × 10⁻¹⁶ Ω m² in the ab plane and 31.4 along c, with a harmonic mean of 29.7.", "The remaining notes are on the crystal's structure and ground state.", "The ground state's Fermi level lies about 0.9 eV above a gap of about 2.0 eV, with 2 electrons between them for every 15 atoms."]}, "run_times": {"this_property": ["r²SCAN single point with band energies, 5 runs (15 atoms, 5×5×5 k-mesh): from 11 s (bands at 32 k-points) to 43 s (bands at 320 k-points) on 16 vCPUs (Intel Xeon), summing to 2.0 min.", "BoltzTraP2, band interpolation and Boltzmann transport, 3 runs (15 atoms, 4 bands): from 2 s (189 irreducible k-points) to 3 s (80 irreducible k-points) on 4 vCPUs (Intel Xeon), summing to 8 s.", "Together these used 32 vCPU-minutes."]}}